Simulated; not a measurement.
{"formula": "Pu2TiF8", "space_group": "C2/m", "property": "magnetic ordering temperature, exchange couplings and magnons", "method": {"name": "r²SCAN+U (U = 1 eV on Pu and 1.4 eV on Ti) fit to collinear orders' energies, with a classical Monte Carlo", "program": "The DFT code and UppASD 6.0.2", "known_error": "On oxides and fluorides with a U it was mostly too low, and came within a quarter of the measured ordering temperature for 7 of 9 in our first test but only 1 of 11 in a second, where it gave 0.1 to 2 times the measured one, and it was far too high for a ferromagnetic iodide."}, "notes": ["These values belong to the calculated collinear order, which may well not be the real one, and another order would have others.", "The couplings are from the energies of collinear orders, with the relaxed crystal held. 24 runs were made, in cells of up to 22 atoms. The k-meshes have 60 to 126 points.", "The Curie–Weiss temperature is much rougher than an ordering temperature, and can have the wrong sign where couplings compete.", "With a U the couplings and magnons may still be too strong. Classical spins order too low, which can hide that in the temperature.", "The remaining notes are on the crystal's structure and ground state.", "In our tests on five chlorides and bromides, the gap in r²SCAN with a U was up to 1.5 eV too narrow. We have tested no fluoride, whose gap may be several eV too narrow.", "r²SCAN+U can choose the wrong magnetic order, or give one to a crystal that really has none."], "caution": "Some of these results are doubtful; see the notes after them.", "structure": {"cell": {"a": 10.132, "b": 7.43, "c": 4.709, "beta": 108.81}, "sites": [["Pu", "4i", 0.3283, 0, 0.632], ["Ti", "2a", 0, 0, 0], ["F", "4i", 0.1333, 0, 0.772], ["F", "4i", 0.4184, 0, 0.1941], ["F", "8j", 0.1443, 0.1873, 0.2734]], "relaxed_in": "r²SCAN+U (U = 1 eV on Pu and 1.4 eV on Ti)", "starting_structure": "a calculated one from the Alexandria database"}, "values": {"neel_temperature_K": null}, "ground_state": {"method": "r²SCAN+U", "program": "dft", "energy_above_hull_meV_per_atom": 104, "magnetic_order": "antiferromagnetic", "kind_of_order_is_decided_in_this_method": false}, "notes_on_the_results": {"notes": ["Because of the f moments of Pu, none of the figures below is given as a value.", "They are fitted to E = −Σ J e·e over pairs of unit vectors, so a positive J favours parallel spins. There are 16 couplings, out to 6.8 Å, which take in those of longer bonds. Of the couplings, 6 are too small to tell from none, and taken as none. The fit has no separate term for one bond within that reach, at 6.76 Å, so its coupling is either missing or taken in by others. The fit misses the energies by 0.24 meV per spin, where those energies span 51 meV per spin. The spins are Pu 5.1 and Ti 1.7 μB, by the orders' net moments. Spin–orbit coupling is left out, and the functional describes the f moments of Pu badly, so what follows may be far from the truth. One of the orders lies 1.1 meV per spin below the calculated order.", "The chief couplings in meV, each with the first atom's number of such neighbours and how their spins lie: Pu–Ti −4.6 (1 at 3.68 Å, opposed), +31.6 (1 at 4.23 Å, parallel), +0.9 (2 at 4.23 Å, half opposed), +0.49 (1 at 6.46 Å, opposed); Pu–Pu −1.3 (1 at 4.04 Å, opposed), −0.17 (2 at 4.07 Å, half opposed), +1.2 (2 at 4.71 Å, opposed), +1.3 (1 at 6.36 Å, opposed); Ti–Ti +2.6 (2 at 4.71 Å, opposed), −0.41 (4 at 6.28 Å, half opposed).", "All of one atom's couplings add up to: Pu +33.3, Ti +66.1 meV. In such a sum each counts as positive where it favours this order. In the model, parallel spins lie 1.3 meV per spin above this order, with the structure held.", "Cooled in UppASD, the model ends in another collinear order, 0.89 meV per spin below this order. That gain is 3.9% of the cooled state's energy. In that state the Pu–Pu pairs at 4.04 Å that are opposed in this order have a mean cosine of +1.00, and the Pu–Ti pairs at 4.23 Å that are opposed in this order have a mean cosine of +1.00.", "In a classical Monte Carlo (UppASD) the cooled state orders at 28 K, against 189 K in mean field. That state isn't the collinear order that was calculated. The Curie–Weiss temperature is +80 K for these classical spins.", "With the same couplings, quantum spins that all had one S would have mean-field and Curie–Weiss temperatures (S + 1)/S times as large as these classical ones. But the model's moments differ in size, and if the real spins do too, no such factor holds.", "The remaining notes are on the crystal's structure and ground state.", "The ground state's moments on plutonium are the spins alone, without the orbital moments that spin–orbit coupling brings. The real moments on plutonium, and their order, may be quite different, or they may vanish.", "The magnetic order is undecided, since the lowest states are too close to rank with confidence.", "The gap depends on the order: in r²SCAN+U and on the same k-points, another state, with a net moment of 12.0 μB per formula unit, has a gap that is 0.09 eV narrower."]}, "run_times": {"this_property": ["r²SCAN+U single point, 22 runs (spin-polarised): from 69 s to 38 min (both of those: 22 atoms, 60 k-points) on 16 vCPUs (Intel Xeon), summing to 2.9 h.", "r²SCAN+U single point, 2 runs (11 atoms, 126 k-points, spin-polarised): 2.0 to 16 min each on 4 vCPUs (Intel Xeon).", "r²SCAN+U single point, with its SCF unconverged (22 atoms, 63 k-points, spin-polarised): 6.6 min on 16 vCPUs (Intel Xeon).", "UppASD, classical Heisenberg Monte Carlo temperature scan with the model's ground state (6 spins and 38 couplings per cell, supercells of some thousands of spins): 22 s on 16 vCPUs (AMD EPYC).", "Together these used 49 vCPU-hours."]}}